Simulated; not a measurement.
{"formula": "Bi2Cu2O2TeS", "space_group": "P4mm", "property": "relaxed structure and formation energy", "method": {"name": "r²SCAN", "program": "dft", "known_error": "On compounds other than oxides and halides in our tests, it missed measured formation enthalpies by 0.06 eV per atom and volumes by 1.6% on average. Its competing phases and elements may have used one too. Put on one zero, their energies agreed within 0.13 meV per atom in nine of ten, but about one magnetic run in fifty ended in another state."}, "notes": ["A learned potential took the relaxation's first steps, and DFT finished it. No distortion of lower symmetry was looked for, except any that an order of spins or orbitals brings, so the crystal may be unstable against one.", "The values with spin–orbit coupling rest on a further run, with no atom moved. All the others leave it out. In our tests on four compounds of Pb, formation energies lay 0.12 eV per atom below measured enthalpies on average without the coupling, and 0.03 below with it.", "The hull is built from a list of measured and predicted phases of these elements, in the same method. Most of those were relaxed by a learned potential and then loosely by DFT, which in a few left the potential's cell as it was.", "In our tests the cohesive energies of 22 transition metals missed by 0.4 eV per atom on average, and a compound carries its elements' errors in proportion.", "Without spin–orbit coupling, which lowers free atoms of Tl, Pb, Bi and Po, the cohesive energy is too high.", "A label such as Bi1 counts that element's sites, in the structure's order.", "Our list of phases has no other structure of this formula, so none was compared.", "r²SCAN binds monovalent Cu in oxides too weakly against divalent Cu and the metal, by about 0.1 eV for each Cu atom in our test against measurement. So it makes Cu₂O unstable against CuO and Cu, though the real one is stable.", "Its two gaps alone don't show whether spin–orbit coupling has inverted the bands.", "r²SCAN puts Cu's and Ag's filled d levels too high, so such a compound's gap is typically 0.6 to 1.1 eV too narrow, and can close.", "With spin–orbit coupling a gap in r²SCAN is usually too narrow, unless the bands are inverted, so it needn't be nearer the real one than the gap without."], "caution": "Some of these results are doubtful; see the notes after them.", "structure": {"cell": {"a": 3.95, "c": 9.153}, "sites": [["Bi", "1a", 0, 0, 0], ["Bi", "1b", 0.5, 0.5, 0.2714], ["Cu", "2c", 0.5, 0, 0.6741], ["O", "2c", 0.5, 0, 0.1291], ["Te", "1a", 0, 0, 0.4708], ["S", "1b", 0.5, 0.5, 0.8112]], "relaxed_in": "r²SCAN", "before_relaxation": {"source": "a calculated one from the Open Quantum Materials Database", "space_group": "P4mm", "cell": {"a": 3.963, "c": 9.067}, "sites": [["Bi", "1a", 0, 0, 0], ["Bi", "1b", 0.5, 0.5, 0.2765], ["Cu", "2c", 0.5, 0, 0.6766], ["O", "2c", 0.5, 0, 0.1325], ["Te", "1a", 0, 0, 0.4736], ["S", "1b", 0.5, 0.5, 0.817]]}}, "values": {"formation_energy_eV_per_atom": -0.678, "energy_above_hull_meV_per_atom": 20, "cohesive_energy_eV_per_atom": 3.59, "band_gap_eV": 0.28, "gap_is_direct": false, "least_direct_gap_eV": 0.48, "density_g_per_cm3": 8.57, "volume_Å3_per_atom": 17.85, "magnetic_order": "none", "formation_energy_with_spin_orbit_eV_per_atom": -0.572, "band_gap_with_spin_orbit_eV": 0.05, "least_direct_gap_with_spin_orbit_eV": 0.09, "dimensions_of_bonding": 3, "is_polar": true, "nearest_neighbours_Å": {"Bi–O": 2.3, "Cu–S": 2.34, "Cu–Te": 2.71}, "neighbours": {"Bi1": "4 O at 2.30 Å and 4 S at 3.28 Å", "Bi2": "4 O at 2.37 Å and 4 Te at 3.34 Å [BiO₄Te₄ square antiprism]", "Cu": "2 S at 2.34 Å (115° apart), 2 Te at 2.71 Å and 4 Cu at 2.79 Å [CuS₂Te₂ tetrahedron, angles 93 to 115°]", "O": "4 Bi (2 at 2.30 and 2 at 2.37 Å)", "Te": "4 Cu at 2.71 Å and 4 Bi at 3.34 Å", "S": "4 Cu at 2.34 Å and 4 Bi at 3.28 Å"}, "shortest_distances_of_other_pairs_Å": {"Bi–Cu": 3.58, "Bi–Bi": 3.74}, "lowest_mixture_of_other_formulas": [{"formula": "BiCuOS", "space_group": "P4/nmm", "share_of_atoms": 0.429, "formation_energy_eV_per_atom": -0.763, "structure_is_from": "OQMD"}, {"formula": "Bi2Te3", "space_group": "R-3m", "share_of_atoms": 0.208, "formation_energy_eV_per_atom": -0.271, "structure_is_from": "the Materials Project"}, {"formula": "Bi2O2(SO4)", "space_group": "C2/c", "share_of_atoms": 0.143, "formation_energy_eV_per_atom": -1.479, "structure_is_from": "OQMD"}, {"formula": "Cu", "share_of_atoms": 0.143}, {"formula": "Bi14O20(SO4)", "space_group": "Cm", "share_of_atoms": 0.077, "formation_energy_eV_per_atom": -1.341, "structure_is_from": "the Materials Project"}], "energy_above_that_mixture_meV_per_atom": 20}, "notes_on_the_results": {"notes": ["With a gap as narrow as this crystal's, r²SCAN can put the wrong valley lowest, as it does in Ge.", "Through its 4 O and 4 S, Bi1 shares faces with 4 Bi, edges with 4 Bi and 4 Cu, and corners with 4 Bi and 8 Cu. Through its 4 O and 4 Te, Bi2 shares faces with 4 Bi, edges with 4 Bi and 4 Cu, and corners with 4 Bi and 8 Cu. Through its 2 Te and 2 S, Cu shares edges with 4 Bi and 4 Cu, and corners with 8 Bi and 4 Cu (Cu–Te/S–Cu 93 to 115°).", "The strongest bonds, judged by their lengths, form layers, but the longer bonds between those, of which the shortest is Bi–S at 3.28 Å, add up to enough for the network to count as three-dimensional. They wouldn't if all were about 0.1 Å longer, so calling it three-dimensional says little about how firmly the layers hold.", "The formation energy is relative to rhombohedral Bi, fcc Cu, O₂ molecules, trigonal Te and orthorhombic S₈.", "No moments survive from a start with parallel spins.", "The band gap is indirect, from X to Z. The least direct gap lies at Z."]}, "run_times": {"relaxation_and_ground_state": ["The learned potential PET-MAD, first guess at the structure, which DFT may not use (8 atoms): 11 s on 4 vCPUs (Intel Xeon).", "r²SCAN single point, 5 runs (8 atoms): from 7 s (100 k-points, light settings) to 12 s (256 k-points) on 4 vCPUs (AMD EPYC), summing to 46 s.", "r²SCAN relaxation, 2 runs (8 atoms): 22 s (128 k-points, 7 steps) and 25 s (256 k-points, 5 steps) on 4 vCPUs (AMD EPYC).", "r²SCAN single point with band energies, 3 runs (8 atoms, 192 k-points): from 11 s (bands at 5 k-points) to 22 s (bands at 104 k-points) on 4 vCPUs (AMD EPYC), summing to 46 s.", "r²SCAN+SOC single point with band energies (8 atoms, 100 k-points, bands at 10 k-points): 26 s on 4 vCPUs (AMD EPYC).", "r²SCAN+SOC single point with band energies (8 atoms, 100 k-points, with a search for the band edges over many further k-points): 10 s on 16 vCPUs (AMD EPYC).", "Together these used 14 vCPU-minutes."]}}